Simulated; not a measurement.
{"formula": "Y3AlGe2", "space_group": "Pnma", "property": "Bader charges", "method": {"name": "r²SCAN, with Bader's analysis of the density", "program": "our DFT code", "known_error": "In our tests on over 100 crystals, our DFT code's and VASP's mean charges of an element differed by 0.01 e in the median, and by about 0.3 e at most, in perchlorates, where our DFT code's match a calculation with all the electrons."}, "notes": ["Sites are numbered by element in the order of the structure's list, and are given only where an element's atoms differ by 0.05 e or more.", "A Bader charge is not an oxidation state: in a salt it's usually smaller, and in an alloy it also counts how the atoms share the space.", "Our own script averages the atoms' charges, and gives any maximum of the density on a bond between two like atoms of a non-metal or metalloid to those atoms.", "Electrons between the atoms, as in an electride, count as an atom's unless the density has a maximum there."], "caution": "The crystal's structure or ground state is in some doubt; see the notes after the results.", "values": {"mean_charges_e": {"Y": 1.48, "Al": 0.31, "Ge": -2.38}, "charges_of_unlike_sites_e": {"Y1": 1.54, "Y2": 1.44, "Y3": 1.47}, "mean_basin_volumes_Å3": {"Y": 18.2, "Al": 17.6, "Ge": 34.5}}, "structure": {"cell": {"a": 11.591, "b": 4.17, "c": 11.695}, "sites": [["Y", "4c", 0.0583, 0.25, 0.118], ["Y", "4c", 0.1984, 0.25, 0.7997], ["Y", "4c", 0.3768, 0.25, 0.0608], ["Al", "4c", 0.1349, 0.25, 0.3672], ["Ge", "4c", 0.312, 0.25, 0.4947], ["Ge", "4c", 0.4771, 0.25, 0.8146]], "relaxed_in": "r²SCAN", "starting_structure": "a calculated one from the Alexandria database"}, "ground_state": {"method": "r²SCAN", "program": "our DFT code", "energy_above_hull_meV_per_atom": 86, "magnetic_order": "ferromagnetic", "kind_of_order_is_decided_in_this_method": false}, "notes_on_the_results": {"notes": ["The remaining notes are on the crystal's structure and ground state.", "The magnetic order is undecided, since a rougher run with opposed spins, which are slight within the atomic spheres, ended near or below parallel spins and wasn't followed up. DFT often gives a metal weak moments that the real one lacks, so this one's may not be real."]}, "run_times": {"this_property": ["Our DFT code, r²SCAN single point with Bader charges (24 atoms, 144 k-points, spin-polarised): 2.8 min on 16 vCPUs (Intel Xeon)."]}}